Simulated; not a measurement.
{"material": "amorphous Ti₈₅Pb₈Nb₇ oxide", "nominal_atomic_percent": {"Nb": 2.37, "O": 66.16, "Pb": 2.71, "Ti": 28.76}, "how_its_cells_were_made": "The learned potential PET-MAD-S 1.6 cooled 6 melts of about 100 atoms (starting temperature 3000 to 3400 K) at 65 to 74 K/ps, with its pressure corrected to DFT's, to 45% of their starting temperature, and then to 300 K in a few ps. VASP, in r²SCAN+rVV10 without spin, then relaxed each glass's atoms and volume at 0 K. Springs kept the hot anions from pairing. So fast a quench leaves more disorder than a real glass has, and the composition may really crystallise or unmix.", "cell": "Number 5 of 6. One cell's values scatter about the glass's.", "atoms_in_the_cell": {"Nb": 2, "O": 66, "Pb": 3, "Ti": 29}, "structure": {"method": "A learned potential's quench, last relaxed in r²SCAN+rVV10 by our DFT code.", "cubic_cell_side_angstrom": 10.614, "positions_angstrom": {"Nb": [[3.79, 7.55, 10.35], [9.42, 3.85, 1.48]], "O": [[5.99, 2.0, 6.11], [9.88, 9.39, 1.31], [2.8, 6.42, 1.02], [3.75, 10.58, 1.68], [6.76, 10.33, 1.34], [6.91, 3.69, 7.64], [5.36, 6.58, 9.5], [2.98, 0.4, 4.32], [8.11, 8.95, 8.59], [9.11, 1.72, 2.73], [9.47, 8.07, 6.04], [3.57, 8.71, 3.66], [5.56, 3.93, 9.87], [4.48, 10.4, 6.18], [10.44, 9.54, 8.45], [7.99, 2.79, 0.52], [6.55, 1.24, 9.04], [8.77, 2.34, 5.58], [4.96, 2.18, 3.32], [4.41, 6.12, 3.93], [9.95, 5.52, 4.47], [5.72, 1.96, 0.8], [3.32, 4.94, 6.67], [1.45, 0.36, 1.32], [9.25, 2.3, 8.27], [3.91, 7.59, 6.11], [7.91, 4.45, 2.58], [6.34, 8.27, 5.53], [10.36, 0.2, 6.25], [4.84, 7.55, 1.57], [5.33, 8.92, 10.26], [8.5, 10.17, 4.4], [1.69, 6.42, 3.78], [7.69, 0.13, 6.87], [3.77, 2.91, 5.38], [0.38, 0.33, 3.42], [7.46, 6.16, 4.82], [1.35, 8.96, 4.73], [3.27, 2.19, 0.04], [2.11, 1.44, 6.81], [8.28, 6.02, 8.55], [1.65, 8.41, 2.1], [2.82, 6.73, 8.91], [7.17, 7.91, 2.84], [4.08, 2.95, 7.97], [5.74, 10.52, 3.83], [1.21, 3.6, 8.37], [7.96, 7.84, 0.2], [2.71, 9.09, 10.23], [2.21, 9.28, 7.14], [10.57, 2.31, 0.64], [1.03, 3.73, 5.6], [5.73, 4.44, 4.97], [7.36, 5.33, 0.16], [9.8, 7.71, 3.35], [10.37, 7.5, 10.3], [5.02, 4.42, 1.94], [0.26, 3.81, 2.65], [2.68, 4.07, 3.19], [9.94, 4.43, 10.24], [1.01, 6.54, 6.44], [9.03, 0.38, 10.46], [1.18, 0.96, 9.28], [9.63, 5.94, 1.59], [4.04, 0.43, 9.12], [5.73, 5.75, 7.09]], "Pb": [[2.29, 4.15, 0.84], [5.78, 9.51, 7.96], [9.55, 4.76, 6.64]], "Ti": [[3.32, 7.13, 2.81], [2.32, 3.22, 6.9], [2.7, 6.57, 7.11], [4.69, 2.1, 9.48], [5.26, 0.71, 2.17], [6.39, 3.91, 0.9], [9.53, 0.98, 4.48], [1.1, 4.68, 4.05], [2.1, 10.1, 2.96], [7.69, 1.96, 7.04], [9.12, 9.51, 7.04], [1.14, 0.07, 7.5], [10.24, 0.68, 1.62], [6.49, 5.36, 8.89], [5.26, 3.76, 6.63], [2.64, 0.35, 10.39], [8.5, 6.16, 3.4], [6.98, 9.18, 4.14], [4.46, 4.03, 3.65], [4.57, 1.24, 5.03], [7.35, 1.1, 0.03], [0.02, 7.77, 1.67], [8.97, 6.19, 10.21], [0.29, 7.54, 4.96], [0.0, 2.62, 9.34], [9.35, 9.14, 9.92], [3.18, 9.27, 5.54], [5.67, 6.46, 5.4], [6.44, 8.44, 1.02]]}}, "density": {"method": "The volume that VASP's r²SCAN+rVV10 gave after the learned potential's quench.", "known_error": "It was 4% from the measured density (root mean square) in 45 oxide glasses and dense films.", "g_per_cm3": 4.52}, "thermal_conductivity": {"method": "Calculated by the harmonic theory of Allen and Feldman, in r²SCAN+rVV10 without spin, by our plane-wave PAW DFT code. That relaxed the cell's atoms again at its volume, to 0.003 eV/Å, and found its force constants by perturbation theory, at 500 eV and Γ. They were interpolated to 4×4×4 wavevectors, with the long-ranged forces of the Born charges. A mode's diffusivity sums its couplings to the others by the heat flux, and we gave that sum's delta function a Gaussian's standard deviation of 1.2 meV, which is four spacings of the lower half of the modes. The modes have Bose–Einstein statistics, and the structure is frozen at every temperature. Anharmonicity, the long free paths of sound waves, any electrons' heat and a film's interfaces are left out.", "known_error": "It usually reads low, and it failed its check on films. For about 55 bulk oxide glasses at room temperature, it gave a median 0.8 of the measured value, and 0.65 to 1.1 for eight in ten. About a quarter of those were measured as diffusivities, which we multiplied by our own heat capacities. For 19 oxide and nitride films the median was 0.8 too, but that range was 0.5 to 1.6, and it predicted the changes between one laboratory's films no better than assuming none. In–Zn and In–Ga–Zn oxides read 0.45 to 0.75, and no oxide of Hf or Zr could be checked. Other temperatures are nearly unchecked, and the cold values can be much lower still, as Si₃N₄'s was at 100 K.", "at_300_k_w_per_m_k": 1.02, "along_x_y_and_z_at_300_k_w_per_m_k": [0.976, 1.06, 1.02], "by_temperature_w_per_m_k": {"100 K": 0.447, "150 K": 0.663, "200 K": 0.822, "250 K": 0.936, "300 K": 1.02, "400 K": 1.12, "500 K": 1.18, "600 K": 1.22}}, "dielectric_response": {"method": "Perturbation theory in r²SCAN+rVV10 by our DFT code, on a shifted 2×2×2 mesh, with the ions' part from the harmonic modes at Γ. One soft mode can dominate that part in a cell.", "known_error": "These weren't themselves checked against measurements. In 356 oxide cells both constants were a median 2% above those of a method in VASP, whose static constant erred by about 25% against measured oxides. That one was 1.6 to 1.8 times too high for five of nine films with much La or Zr, and only 0.4 to 0.6 of the four highest measured constants, those of Nb₂O₅, SrTa₂O₆, LaLuO₃ and a bismuth borate.", "electronic_dielectric_constant": 5.54, "static_dielectric_constant": 40.6, "mean_born_charges_e": {"Nb": 6.57, "O": -2.68, "Pb": 3.6, "Ti": 5.28}}, "run_times": ["r²SCAN+rVV10 relaxation, perturbation theory with a field and Allen–Feldman sums in our DFT code (100 atoms): 522 s on 16 vCPUs (AMD EPYC)."]}